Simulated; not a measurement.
{"formula": "Zr2Fe3Sn", "space_group": "P6_3/mmc", "property": "plasma frequency and Fermi velocity", "method": {"name": "r²SCAN", "program": "The DFT code and BoltzTraP2 26.3.1", "known_error": "In our tests on 28 metals, its plasma frequencies missed the measured ones by 13% in the median and were mostly too high, most of all in the magnets Fe and FeSn, at 1.7 and 2.6 times the measured."}, "notes": ["BoltzTraP2 interpolated the bands from 105 irreducible k-points. The sums over the Fermi surface are at 300 K, without spin–orbit coupling. The plasma frequency is Drude's, unscreened. All electrons are taken to have one mean free path λ, which isn't calculated. Correlations that make electrons heavier are left out.", "These are the figures of the magnetic order that is given, and can change much with that order.", "The remaining notes are on the crystal's structure and ground state.", "r²SCAN puts the magnetic metals Cr, Fe and Co too low in energy beside many of their compounds, so one that has been made can seem unstable, most of all where that element is among its competing phases.", "r²SCAN can give a metal moments that are too large, or that the real one lacks, and can choose the wrong order."], "values": {"plasma_frequency_eV": 2.7, "rms_fermi_velocity_1e5_m_per_s": 3.05, "resistivity_times_mean_free_path_1e-16_ohm_m2": 22.4, "lowest_plasma_frequency_eV": 2.48, "highest_plasma_frequency_eV": 3.08, "resistivity_times_mean_free_path_along_best_axis_1e-16_ohm_m2": 20.3, "resistivity_times_mean_free_path_along_worst_axis_1e-16_ohm_m2": 23.6, "spin_polarisation_of_current_percent": 18}, "structure": {"cell": {"a": 5.156, "c": 8.599}, "sites": [["Zr", "4f", "1/3", "2/3", 0.0674], ["Fe", "6h", 0.8233, 0.6466, 0.25], ["Sn", "2a", 0, 0, 0]], "relaxed_in": "r²SCAN", "starting_structure": "a guess, made by putting other elements into another crystal's structure, and relaxing or resizing it with learned potentials"}, "ground_state": {"method": "r²SCAN", "program": "dft", "energy_above_hull_meV_per_atom": 75, "magnetic_order": "ferrimagnetic"}, "notes_on_the_results": {"notes": ["The plasma frequency is 2.48 eV in the ab plane and 3.08 along c, with a root mean square of 2.70.", "The resistivity times λ is 23.6 × 10⁻¹⁶ Ω m² in the ab plane and 20.3 along c, with a harmonic mean of 22.4.", "The mean plasma frequency is 2.07 eV for the majority spin and 1.73 eV for the minority spin, which add in squares. In these sums the two spins have 0.25 and 0.24 states per eV and atom, with root-mean-square velocities of 3.26 and 2.80 × 10⁵ m/s. With one relaxation time, the current's spin polarisation is 18%, in favour of the majority spin."]}, "run_times": {"this_property": ["r²SCAN single point with band energies, 3 runs (12 atoms, 600 k-points, spin-polarised): from 23 s (bands at 48 k-points) to 27 s (bands at 320 k-points) on 16 vCPUs, summing to 76 s.", "BoltzTraP2, band interpolation and Boltzmann transport, 2 runs (12 atoms, 15 bands): 4 s (48 irreducible k-points) and 6 s (105 irreducible k-points) on 4 vCPUs (Intel Xeon).", "Together these used 21 vCPU-minutes."]}}